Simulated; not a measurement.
{"formula": "Ca2GaTaO6", "space_group": "P2_1/c", "property": "Seebeck coefficient against doping and temperature", "of": {"carriers": "electrons"}, "method": {"name": "Boltzmann equation at a constant relaxation time, on r²SCAN's bands with spin–orbit coupling", "program": "The DFT code and BoltzTraP2 26.3.1", "known_error": "In our only tests with gaps over 1 eV in r²SCAN, on three oxides and TiCoSb, whose gaps reach 2.2 eV, it fell short of all 14 measured coefficients, typically by a third."}, "notes": ["BoltzTraP2 interpolated the bands from 155 k-points that symmetry leaves distinct, and misses further points near the edges by about 3 meV.", "Each mass is that of one parabolic band with as many electrons and the same conductivity or Seebeck coefficient.", "The values without an axis are for grains of all orientations side by side. In so low a symmetry the axes are the conductivity's principal ones, which are found anew at each doping and temperature.", "While one sign of carrier conducts, the coefficient depends on how the relaxation time changes with energy, and not on its length. The second set of values has scattering in proportion to the density of states, which in doped crystals missed measurements by more, nearly always falling short, and sometimes had the wrong sign.", "Doping only moves the Fermi level in the static crystal's bands, which is crude at 10²¹ per cm³. Phonon drag and polarons are left out, and whether the crystal can be so doped or so heated isn't calculated.", "The remaining notes are on the crystal's structure and ground state.", "In a wide-gap oxide of Ti, V, Nb, Ta, Mo or W, the gap in r²SCAN is typically 0 to 15% below the measured edge of absorption, by our tests."], "caution": "Some of these results are doubtful; see the notes after them.", "structure": {"cell": {"a": 5.404, "b": 5.514, "c": 9.388, "beta": 124.96}, "sites": [["Ca", "4e", 0.2383, 0.045, 0.7486], ["Ga", "2a", 0, 0, 0], ["Ta", "2d", 0.5, 0, 0.5], ["O", "4e", 0.1639, 0.2073, 0.4573], ["O", "4e", 0.2494, 0.7086, 0.4555], ["O", "4e", 0.3332, 0.023, 0.2498]], "relaxed_in": "r²SCAN", "starting_structure": "a guess, made by putting other elements into a known structure and scaling its cell"}, "values": {"net_doping_per_cm3": [1e+18, 1e+19, 1e+20, 1e+21], "seebeck_coefficient_microvolt_per_K": {"300 K": [-615, -418, -233, -110], "600 K": [-750, -551, -356, -177], "900 K": [-805, -606, -409, -216]}, "seebeck_coefficient_with_scattering_by_density_of_states_microvolt_per_K": {"300 K": [-525, -328, -141, 1], "600 K": [-648, -450, -254, -75], "900 K": [-719, -521, -323, -132]}, "seebeck_coefficient_by_axis_microvolt_per_K": {"best conducting": {"300 K": [-624, -427, -242, -111], "600 K": [-749, -550, -354, -171], "900 K": [-799, -600, -403, -208]}, "second": {"300 K": [-610, -413, -229, -117], "600 K": [-757, -559, -364, -188], "900 K": [-815, -616, -419, -226]}, "third": {"300 K": [-606, -409, -223, -98], "600 K": [-741, -543, -348, -171], "900 K": [-802, -604, -406, -215]}}, "conductivity_over_relaxation_time_1e18_per_ohm_m_s": {"300 K": [0.015, 0.15, 1.4, 9.0], "600 K": [0.0077, 0.077, 0.75, 6.1], "900 K": [0.0048, 0.048, 0.47, 4.2]}, "conductivity_over_relaxation_time_by_axis_1e18_per_ohm_m_s": {"best conducting": {"300 K": [0.02, 0.2, 1.9, 13], "600 K": [0.011, 0.1, 1.0, 8.4], "900 K": [0.0064, 0.064, 0.63, 5.5]}, "second": {"300 K": [0.014, 0.14, 1.2, 7.9], "600 K": [0.0071, 0.071, 0.69, 5.7], "900 K": [0.0046, 0.046, 0.45, 4.1]}, "third": {"300 K": [0.012, 0.12, 1.1, 6.2], "600 K": [0.0055, 0.054, 0.53, 4.2], "900 K": [0.0033, 0.033, 0.32, 2.9]}}, "fermi_level_above_the_conduction_band_bottom_eV": {"300 K": [-0.12, -0.06, 0.01, 0.09], "600 K": [-0.33, -0.21, -0.09, 0.04], "900 K": [-0.56, -0.39, -0.21, -0.02]}, "conductivity_mass_in_electron_masses": {"300 K": [1.9, 1.9, 2.0, 3.1], "600 K": [3.7, 3.7, 3.8, 4.6], "900 K": [5.9, 5.9, 6.0, 6.8]}, "seebeck_mass_in_electron_masses": {"300 K": [2.6, 2.6, 2.7, 4.0], "600 K": [3.6, 3.6, 3.7, 3.9], "900 K": [3.7, 3.7, 3.7, 3.7]}, "highest_power_factor_over_relaxation_time_1e10_W_per_m_K2_s": {"300 K": 11, "600 K": 19, "900 K": 19}, "doping_at_that_power_factor_per_cm3": {"300 K": 1e+21, "600 K": 1e+21, "900 K": 1e+21}, "seebeck_coefficient_at_that_power_factor_microvolt_per_K": {"300 K": -111, "600 K": -177, "900 K": -216}, "gap_of_these_bands_eV": 4.88}, "ground_state": {"method": "r²SCAN", "program": "dft", "energy_above_hull_meV_per_atom": 0, "magnetic_order": "none"}, "notes_on_the_results": {"notes": ["The bands have a gap of 4.88 eV, against a gap of 4.95 eV without spin–orbit coupling.", "Within 0.3 eV of their bottom, the conduction bands have minima at Γ (one valley), at the zone-boundary point k = (0.5, 0.5, −0.5) (one valley), at the zone-boundary point k = (0.5, 0.5, −0.5) (one valley, 0.08 eV higher), at the zone-boundary point k = (0.5, 0, 0) (one valley, 0.11 eV higher) and further off at other points. Here k is in the reciprocal axes of the conventional cell. Valleys with a barrier of under 15 meV between them count as one.", "The highest power factor is sought among the dopings of 10¹⁷ to 10²¹ per cm³ that give the coefficient the carriers' own sign, and leave the Fermi level within 0.5 eV of the gap. At 600 and 900 K it is still rising at one of those limits."]}, "run_times": {"this_property": ["r²SCAN+SOC single point with band energies, 2 runs (20 atoms, 36 k-points): 39 s (bands at 63 k-points) and 66 s (bands at 132 k-points) on 16 vCPUs (AMD EPYC).", "BoltzTraP2, band interpolation and Boltzmann transport (20 atoms, 22 bands, 155 irreducible k-points): 6 s on 4 vCPUs (AMD EPYC).", "BoltzTraP2, band interpolation and search for valleys (20 atoms, 22 bands, 155 irreducible k-points): 2 s on 4 vCPUs (AMD EPYC).", "Together these used 29 vCPU-minutes."]}}